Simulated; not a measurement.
{"formula": "BaNiO2", "space_group": "Cmcm", "property": "point defect", "of": {"defect": "Ba on Ni's site"}, "method": {"name": "r²SCAN supercell at one k-point, searched from several starting structures in PBEsol, relaxed in VASP, given its energies by single points in our DFT code, corrected for its size, and set against HSE06's band edges", "program": "VASP 6.6.1 for the supercells' structures, with our DFT code for their energies, our DFT code for the band edges and the permittivity, and pydefect 0.10.1 for the correction", "known_error": "This sort of defect wasn't checked systematically, but donors' levels deeper than 0.1 eV were 0.4 eV from measured ones on average, and anion vacancies' 0.6 eV; formation energies were 0.5 eV off for Schottky and Frenkel pairs, nearly all in halides, and a like calculation of neutral oxygen vacancies was 0.8 eV off. All those tests but the oxygen vacancies' had VASP's energies for the supercells, and not our DFT code's. The cells weren't relaxed again in our DFT code, which would usually change the energies only slightly."}, "notes": ["Charges from +2 to −2 were calculated, in a supercell of 48 atoms whose images lie 9.5 Å apart. There, at one mean-value k-point, away from Γ, VASP relaxed eleven defect structures with PBEsol, and then, with r²SCAN, the best at each charge that the defect held. A relaxation stops, often at its first step in the second functional, once it is predicted to gain under 4 meV more in the first or 8 meV in the second, and that gain is counted. One that runs out of steps may have up to 50 meV left. The size correction (after Kumagai and Oba) uses a static permittivity of 11 to 74 by axis.", "O₂ is taken as no richer than at 1000 K and 1 bar, and all else is at 0 K."], "caution": "Some of these results are doubtful; see the notes after them.", "values": {"host_band_gap_eV": 2.68, "stable_charges": [0], "further_charges_may_be_stable": true, "transition_levels": [], "formation_energy_with_fermi_level_at_valence_band_top_eV": {"0": 2.93}, "formation_energy_with_fermi_level_in_mid_gap_eV": 2.93, "growth_for_these_energies": {"favours_the_defect": "most", "chemical_potentials_from_elements_at_0_K_eV": {"Ba": -2.79, "Ni": 0.0}, "in_equilibrium_with": ["solid BaO from the Materials Project"]}, "opposite_growth": {"chemical_potentials_from_elements_at_0_K_eV": {"Ba": -3.58, "Ni": 0.0}, "in_equilibrium_with": ["solid NiO from the Materials Project"], "adds_to_formation_energy_eV": 0.79}}, "structure": {"cell": {"a": 5.707, "b": 9.254, "c": 4.75}, "sites": [["Ba", "4c", 0, 0.3449, 0.25], ["Ni", "4a", 0, 0, 0], ["O", "8g", 0.2192, 0.0795, 0.25]], "relaxed_in": "r²SCAN", "starting_structure": "a calculated one from the Materials Project"}, "ground_state": {"method": "r²SCAN", "program": "our DFT code", "energy_above_hull_meV_per_atom": 0, "magnetic_order": "none"}, "notes_on_the_results": {"notes": ["Aligned by the mean electrostatic potential, HSE06's valence-band top lies 1.36 eV below r²SCAN's, and its conduction-band bottom 0.50 eV above r²SCAN's, whose gap is 0.82 eV with the supercell's settings. Unless it is said below, a deep level stays put while those edges move, so its depth changes by that edge's shift.", "The formation energies and levels are from single points in our DFT code with r²SCAN, at the same k-point, on the structures that VASP relaxed: the perfect cell's and the defect's at a charge of 0, and also as the trapped hole distorts it. The elements' energies are our DFT code's too, as the chemical potentials are. The structures, the spins, the orbitals that decide which states count and the relaxation that follows a capture are VASP's. So are r²SCAN's own gap and band edges above.", "At a charge of 0, it has 6 O at 2.44 to 2.93 Å and 1 Ni at 2.58 Å, where Ni had 4 O at 1.88 Å and 1 Ni at 2.38 Å, and lies 1.5 Å off the site. At a charge of +1 the defect has the localised hole. 38% of its orbital is on one Ni, with 46% in all on two more Ni nearby. The first Ni's 4 bonds to O, of 1.87 Å, shorten by 0.02 Å.", "The following capture's numbers are only for information, and aren't settled, since the energy of one of its two charges isn't. At a charge of +1 the defect can capture an electron from the conduction-band bottom, which frees 2.47 eV. The atoms then move, by 1.7 amu^½ Å in mass-weighted distance, and give 0.53 eV to phonons, so the emission peaks at 1.94 eV. Of that relaxation, 0.34 eV is the correction for the cell's size, mostly for the ions' polarisation beyond it. The motion and its forces are only those within the cell. By the forces that set off that motion, the phonons' mean energy is 43 meV, and so the Huang–Rhys factor is 12. That makes the band 0.36 eV wide at half its height in the cold, and 0.43 eV at 300 K. The two states' parabolas cross 1.8 eV up, which is the classical barrier to capture without light. Any error in HSE06's gap passes into these energies.", "Not every starting structure settled in the search for a distortion that traps a hole at a charge of 0, so a lower state at a charge of +1 may have been missed.", "At a charge of +1 no opposite charge draws the hole, and the perfect crystal may trap one about as deeply, as it did in about half of our other such cases. So that charge's energy and levels aren't settled. Whether a charge more positive than 0 is stable isn't known, since that turns on an energy that this method can't give.", "These numbers aren't settled, and are only for information. With the Fermi level at the valence-band top, the formation energy came out at 2.72 eV at a charge of +1. A localised carrier's energy is from an orbital of the distorted cell without it, and moves with its band edge from r²SCAN to HSE06. Counted from the valence-band top, the runs put the level (+1/0) at 0.21 eV.", "An electron that might trap itself beside it wasn't sought. Only the nearest neighbours are listed, so longer bonds may be left out. The host's Ni may turn high-spin beside a defect, which wasn't sought, so lower states may have been missed. In such a compound of Ni, HSE06's gap may be too wide as well as too narrow, and the levels' depths err with it. The edges' error also passes into the formation energies of charged states, and of those with a shallow or localised carrier.", "The remaining notes are on the crystal's structure and ground state.", "At its size, the gap in r²SCAN is typically 20 to 40% too narrow, by our tests, and can be under half the real one."]}, "run_times": {"this_property": ["Our DFT code, r²SCAN single point, 4 runs: from 6 s (8 atoms, 72 k-points) to 21 s (48 atoms, 1 k-point) on 4 vCPUs, summing to 49 s.", "Our DFT code, HSE06 single point with band energies (8 atoms, 126 k-points, bands at 5 k-points): 72 s on 16 vCPUs (AMD EPYC).", "Our DFT code, r²SCAN single point with band energies, 2 runs (8 atoms, 180 k-points): 7 s (bands at 4 k-points) and 13 s (bands at 16 k-points) on 4 vCPUs.", "Our DFT code, r²SCAN DFPT Γ-point phonons, permittivity and Born charges with their ground state (8 atoms, 216 k-points, further k-points of its own for the field's response): 41 s on 16 vCPUs (AMD EPYC).", "Our DFT code, r²SCAN DFPT Γ-point phonons with their ground state (8 atoms, 756 k-points): 35 s on 16 vCPUs (AMD EPYC).", "pydefect, finite-size charge corrections, 17 runs: 2 to 8 s each on 4 vCPUs, summing to 57 s.", "Its runs, timed or not, include those on the perfect crystal, and any on an element, but not those behind its hull of competing phases."]}}